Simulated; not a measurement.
{"formula": "TiMnB4", "space_group": "P6/mmm", "property": "Bader charges", "method": {"name": "r²SCAN, with Bader's analysis of the density", "program": "our DFT code", "known_error": "In our tests on over 100 crystals, our DFT code's and VASP's mean charges of an element differed by 0.01 e in the median, and by about 0.3 e at most, in perchlorates, where our DFT code's match a calculation with all the electrons."}, "notes": ["A Bader charge is not an oxidation state: in a salt it's usually smaller, and in an alloy it also counts how the atoms share the space.", "Our own script averages the atoms' charges, and gives any maximum of the density on a bond between two like atoms of a non-metal or metalloid to those atoms.", "Electrons between the atoms, as in an electride, count as an atom's unless the density has a maximum there.", "The remaining notes are on the crystal's structure and ground state.", "r²SCAN can give a metal moments that are too large, or that the real one lacks, and can choose the wrong order."], "structure": {"cell": {"a": 3.015, "c": 6.215}, "sites": [["Ti", "1a", 0, 0, 0], ["Mn", "1b", 0, 0, 0.5], ["B", "4h", "1/3", "2/3", 0.2557]], "relaxed_in": "r²SCAN", "starting_structure": "a calculated one from the Open Quantum Materials Database"}, "values": {"mean_charges_e": {"Ti": 1.54, "Mn": 0.99, "B": -0.63}, "mean_basin_volumes_Å3": {"Ti": 8.2, "Mn": 8.6, "B": 8.1}}, "ground_state": {"method": "r²SCAN", "program": "our DFT code", "energy_above_hull_meV_per_atom": 2, "magnetic_order": "antiferromagnetic"}, "run_times": {"this_property": ["Our DFT code, r²SCAN single point with Bader charges (12 atoms, 1,024 k-points, spin-polarised): 32 s on 4 vCPUs (AMD EPYC)."]}}